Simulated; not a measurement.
{"material": "amorphous SiO₂/largely crystalline HfO₂ with an oxide layer of 75% P and 25% Ti", "family": "dipole layers between amorphous silica and largely crystalline hafnia", "design": {"dopant": "P", "codopant": "Ti", "share": 25}, "added_cations_1e14_per_cm2": {"P": 5.44, "Ti": 1.81}, "method": "Learned potentials made this structure. NEP89 quenched the two films, and PET-MAD relaxed them, and then, with every mass set to 25 u, melted the middle of the stack at 5000 K, held it at 3200 K for 4.5 ps, cooled it to 1400 K in 9 ps and then to 100 K, and relaxed it. r²SCAN at 500 eV (PAW, Γ point, dipole correction) then relaxed it for up to 12 steps, towards 0.12 eV/Å. Atoms tagged 0 stayed where the potentials put them, and those tagged 2 moved as one body. The undoped stacks' and crystalline oxides' values were calculated beforehand in the DFT code, with the same PAW files. A threshold shift is the vacuum step of a blank, which is the same stack with a layer of HfO₂, less this stack's. Each film's order is measured by the strongest Bragg peak of its outermost 12 cations, which is 1 in a perfect crystal. With only that many atoms, even a glass has a sizeable peak by chance. They are mostly atoms that are held during the melt, so either film can be less ordered nearer the layer. A cell counts only if a chain of bonds to oxygen joins the silica to the hafnia. By our own rule, a bond is within 1.25 times the sum of two covalent radii, or 3.1 Å for Ag, Cd, Hg, Tl, Pb, Bi and Po. This test wasn't applied to the blank's cells, or to those of the check against measurements. In trials with P alone, no chain of bonds joined the silica to the hafnia in 3 of 16 cells. The shift of such a cell is that of two separate faces with the oxide between them, and not of a bonded gate stack.", "check_against_measurements": "This method missed its check: for six elements, differences between mean shifts were 0.32 V off, where 0.25 was allowed and predicting no change gives 0.44. That supports a large change's direction, and not its size. The other quantities are unchecked. No measured shift was compared for P. Measured with Ti alone, in other stacks: about +0.25 V for 1 nm of its oxide (Maeng et al., Applied Physics Letters 96, 082905, 2010).", "limits": "There is no silicon channel, gate metal or fixed charge, and the layer was put at the interface by hand. The potentials have no explicit long-range electrostatics. PET-MAD's energies favour large dipoles more than r²SCAN's do, so it probably exaggerates differences between layers. The slab's free faces can set its gap. The melt's height is fixed by an assumed volume for each oxide, which the added thickness mostly repeats.", "zero_of_the_shifts": "The blank only adds HfO₂ to HfO₂, which should shift nothing, yet its vacuum step lies 0.26 ± 0.05 V from that of the stack with no layer, for an unknown cause. So the zero of these shifts is unsure by about that much, and those from the blank were mostly more negative than the measured ones.", "threshold_shift_of_all_cells_V": {"mean": -0.419, "standard_error": 0.09, "cells": 112, "mean_from_the_stack_with_no_layer": -0.178}, "r2SCAN": {"vacuum_step_hafnia_less_silica_eV": -1.507, "slab_gap_eV": 3.531, "highest_filled_state_shares": {"O": 0.95, "Si": 0.0, "Hf": 0.05, "P": 0.0, "Ti": 0.0}, "lowest_empty_state_shares": {"O": 0.21, "Si": 0.0, "Hf": 0.02, "P": 0.01, "Ti": 0.76}, "threshold_shift_V": -0.389, "largest_force_left_eV_per_angstrom": 0.105, "dopants": {"P": {"effective_coordination_number": 3.92, "oxygen_bond_angstrom": 1.532, "share_of_its_oxygens_on_Si": 0.13, "share_of_its_oxygens_on_Hf": 0.61}, "Ti": {"effective_coordination_number": 4.29, "oxygen_bond_angstrom": 1.872, "share_of_its_oxygens_on_Si": 0.1, "share_of_its_oxygens_on_Hf": 0.6}}, "strongest_Bragg_peak_of_the_outermost": {"Hf": 1.0, "Si": 0.72}, "fewest_bonds_to_cut_to_part_the_films": 5, "Si_O_Si_bridges": 45, "oxygens_on_one_Si": 6, "O_O_bonds": 0}, "structure_from_the_learned_potentials": {"cell_angstrom": [10.5, 10.5, 30.0], "elements": "O O O O Si Si O Si Si Si Si O O Si O O O O Si O O O Si O O O Si Si O Si Si Si Si O O O O Si O O O Si O Si O O O O Si O O O O O O Si Si O Si O O O O O Si O O O O Si O O Hf O O O O O O O O O O O O O O Hf O Hf O Hf O O Hf O O O O O Hf Hf O Hf O O O O O Hf O Hf Hf Hf O Hf O Hf O Hf O O O O O O Hf Hf Hf O Hf O O O Hf Hf Hf O O O O Hf Hf O O P O O O O P P O O O O O O O P O O O Ti O O P P Ti O O", "tags": "111001101011111101001001001001000101011101111011100000110100111010100101112111121122211222112212121121212222222112221212121211122212112121121112111111111111111111111111111", "positions_angstrom": [[1.344, 3.012, 10.195], [0.051, 6.157, 13.267], [2.924, 2.237, 12.133], [1.158, 9.436, 7.259], [10.282, 9.322, 8.065], [6.646, 5.806, 12.468], [4.665, 10.224, 10.68], [3.871, 9.848, 6.573], [9.981, 1.843, 13.335], [7.702, 5.45, 6.525], [3.707, 0.273, 9.472], [4.105, 6.81, 10.808], [1.286, 5.56, 10.987], [9.282, 7.17, 13.033], [4.077, 8.646, 12.678], [9.19, 3.146, 12.735], [6.388, 6.367, 6.326], [8.824, 0.684, 13.522], [8.786, 3.986, 8.918], [4.925, 8.612, 6.403], [10.217, 4.677, 9.101], [4.45, 1.598, 8.895], [5.206, 7.167, 7.086], [8.874, 10.18, 11.177], [5.641, 7.363, 8.651], [8.546, 9.056, 5.485], [4.039, 7.046, 12.407], [4.771, 2.083, 7.382], [7.656, 3.997, 5.79], [1.162, 4.539, 9.744], [1.164, 9.407, 5.647], [3.706, 4.853, 7.982], [9.131, 0.048, 5.888], [4.86, 4.93, 9.145], [3.899, 6.18, 7.046], [8.148, 3.59, 10.32], [9.299, 10.493, 7.518], [7.828, 3.168, 11.846], [5.476, 9.555, 15.165], [5.352, 6.489, 13.155], [9.624, 7.906, 7.605], [10.044, 9.055, 11.089], [2.518, 6.738, 13.004], [7.858, 0.29, 12.263], [6.607, 9.751, 12.448], [0.422, 7.996, 5.239], [2.288, 0.617, 10.194], [6.609, 6.18, 10.87], [5.349, 6.312, 9.862], [3.931, 3.467, 7.15], [6.352, 2.299, 7.249], [4.395, 0.877, 6.338], [0.125, 0.099, 5.182], [2.744, 9.601, 5.388], [9.71, 8.354, 14.06], [1.706, 1.777, 11.154], [9.46, 7.758, 5.969], [0.881, 9.062, 11.981], [7.792, 2.586, 6.596], [8.871, 6.288, 5.749], [6.811, 4.206, 12.529], [7.179, 1.683, 11.772], [9.281, 7.662, 11.481], [8.246, 1.367, 5.606], [5.0, 9.891, 12.221], [8.867, 2.793, 7.807], [0.468, 1.391, 12.096], [2.251, 5.004, 8.68], [7.91, 5.144, 8.13], [1.379, 5.609, 12.572], [3.472, 9.816, 8.161], [0.084, 9.228, 9.602], [1.18, 8.666, 13.88], [5.957, 3.189, 20.14], [1.465, 9.521, 24.815], [5.584, 9.854, 20.653], [7.986, 5.947, 16.946], [5.426, 9.689, 17.73], [5.113, 7.477, 16.504], [6.707, 6.023, 24.818], [3.13, 9.172, 21.103], [2.445, 2.526, 17.158], [1.779, 7.771, 22.999], [9.522, 9.526, 24.766], [9.519, 6.03, 24.773], [5.763, 6.186, 21.041], [9.907, 0.986, 19.471], [5.56, 0.773, 24.387], [4.31, 4.28, 22.805], [8.152, 6.026, 23.296], [0.602, 8.857, 20.5], [1.959, 7.404, 20.113], [4.309, 0.773, 22.8], [7.035, 4.275, 23.003], [4.216, 5.984, 17.578], [7.034, 0.774, 23.002], [3.01, 6.034, 21.217], [4.265, 6.033, 24.764], [0.282, 6.293, 20.12], [3.62, 4.412, 18.996], [5.564, 4.275, 24.39], [3.968, 0.524, 20.652], [7.034, 7.775, 23.005], [4.642, 4.634, 20.765], [1.783, 0.773, 22.998], [9.562, 0.775, 22.812], [9.521, 2.524, 24.767], [6.708, 9.525, 24.818], [1.78, 4.277, 22.993], [2.897, 9.522, 23.282], [4.266, 9.526, 24.755], [8.36, 0.844, 20.512], [0.634, 10.153, 18.786], [0.317, 0.773, 24.393], [9.561, 4.277, 22.813], [5.559, 7.774, 24.391], [7.35, 8.631, 16.428], [0.318, 4.274, 24.394], [3.894, 7.393, 19.203], [0.315, 7.772, 24.397], [8.516, 6.036, 21.269], [1.464, 6.02, 24.817], [8.288, 9.436, 21.176], [1.464, 2.527, 24.81], [4.346, 4.716, 16.118], [3.303, 2.561, 21.084], [9.583, 4.388, 20.653], [2.9, 6.025, 23.285], [8.15, 9.525, 23.294], [4.267, 2.526, 24.754], [2.321, 2.796, 19.201], [6.708, 2.524, 24.814], [7.083, 1.268, 19.046], [2.222, 0.712, 19.502], [8.152, 2.524, 23.293], [9.327, 7.773, 20.567], [2.899, 2.526, 23.28], [4.568, 1.539, 18.933], [8.474, 2.697, 21.207], [9.562, 7.772, 22.812], [0.686, 3.556, 19.854], [4.291, 2.816, 16.335], [4.948, 7.988, 20.817], [4.309, 7.773, 22.802], [0.238, 2.147, 14.72], [4.814, 0.454, 14.907], [3.588, 0.603, 15.803], [1.994, 7.864, 15.634], [4.068, 4.374, 12.721], [6.018, 5.488, 18.483], [7.519, 5.641, 18.372], [5.807, 8.84, 16.603], [5.69, 1.642, 15.235], [0.748, 0.319, 16.912], [9.41, 8.858, 18.548], [3.137, 2.755, 14.539], [7.902, 7.061, 19.006], [1.631, 4.127, 13.176], [1.598, 8.317, 18.124], [1.396, 7.338, 16.922], [5.971, 2.968, 17.564], [7.892, 6.438, 13.286], [2.121, 6.083, 17.393], [8.702, 7.748, 17.301], [8.323, 4.53, 19.019], [4.527, 0.472, 13.379], [5.945, 2.269, 18.904], [3.057, 3.411, 13.163], [1.571, 1.247, 15.656], [1.571, 10.444, 14.363], [10.393, 7.127, 16.706]]}, "structure_after_r2SCAN": {"cell_angstrom": [10.5, 10.5, 30.0], "elements": "O O O O Si Si O Si Si Si Si O O Si O O O O Si O O O Si O O O Si Si O Si Si Si Si O O O O Si O O O Si O Si O O O O Si O O O O O O Si Si O Si O O O O O Si O O O O Si O O Hf O O O O O O O O O O O O O O Hf O Hf O Hf O O Hf O O O O O Hf Hf O Hf O O O O O Hf O Hf Hf Hf O Hf O Hf O Hf O O O O O O Hf Hf Hf O Hf O O O Hf Hf Hf O O O O Hf Hf O O P O O O O P P O O O O O O O P O O O Ti O O P P Ti O O", "tags": "111001101011111101001001001001000101011101111011100000110100111010100101112111121122211222112212121121212222222112221212121211122212112121121112111111111111111111111111111", "positions_angstrom": [[1.341, 3.015, 10.21], [0.08, 6.089, 13.298], [2.918, 2.168, 12.135], [1.158, 9.436, 7.259], [10.282, 9.322, 8.065], [6.676, 5.788, 12.461], [4.634, 10.214, 10.697], [3.871, 9.848, 6.573], [9.987, 1.81, 13.333], [7.702, 5.45, 6.525], [3.703, 0.272, 9.468], [4.124, 6.814, 10.81], [1.296, 5.552, 10.998], [9.342, 7.133, 13.035], [4.096, 8.616, 12.704], [9.196, 3.11, 12.734], [6.388, 6.367, 6.326], [8.832, 0.649, 13.526], [8.786, 3.986, 8.918], [4.925, 8.612, 6.403], [10.215, 4.672, 9.111], [4.45, 1.598, 8.895], [5.206, 7.167, 7.086], [8.89, 10.105, 11.201], [5.641, 7.363, 8.651], [8.546, 9.056, 5.485], [4.064, 7.015, 12.41], [4.771, 2.083, 7.382], [7.656, 3.997, 5.79], [1.164, 4.54, 9.747], [1.164, 9.407, 5.647], [3.706, 4.853, 7.982], [9.131, 0.048, 5.888], [4.862, 4.928, 9.144], [3.899, 6.18, 7.046], [8.153, 3.573, 10.318], [9.299, 10.493, 7.518], [7.838, 3.137, 11.841], [5.543, 9.556, 15.168], [5.367, 6.439, 13.157], [9.624, 7.906, 7.605], [10.089, 9.017, 11.087], [2.548, 6.695, 13.013], [7.873, 0.249, 12.262], [6.608, 9.724, 12.435], [0.422, 7.996, 5.239], [2.271, 0.616, 10.156], [6.62, 6.165, 10.864], [5.358, 6.308, 9.858], [3.931, 3.467, 7.15], [6.352, 2.299, 7.249], [4.395, 0.877, 6.338], [0.125, 0.099, 5.182], [2.744, 9.601, 5.388], [9.792, 8.321, 14.053], [1.693, 1.755, 11.139], [9.46, 7.758, 5.969], [0.935, 9.044, 11.97], [7.792, 2.586, 6.596], [8.871, 6.288, 5.749], [6.838, 4.187, 12.532], [7.207, 1.644, 11.759], [9.38, 7.597, 11.475], [8.246, 1.367, 5.606], [5.0, 9.872, 12.228], [8.867, 2.793, 7.807], [0.459, 1.356, 12.082], [2.251, 5.004, 8.68], [7.91, 5.144, 8.13], [1.405, 5.571, 12.582], [3.472, 9.816, 8.161], [0.1, 9.226, 9.598], [1.262, 8.647, 13.859], [6.004, 3.204, 20.151], [1.535, 9.55, 24.845], [5.616, 9.883, 20.68], [8.067, 5.951, 16.956], [5.564, 9.71, 17.732], [5.214, 7.494, 16.529], [6.777, 6.052, 24.848], [3.182, 9.182, 21.122], [2.517, 2.532, 17.144], [1.849, 7.799, 23.029], [9.592, 9.555, 24.796], [9.589, 6.059, 24.803], [5.809, 6.199, 21.054], [9.927, 0.99, 19.485], [5.63, 0.802, 24.417], [4.38, 4.309, 22.835], [8.222, 6.055, 23.326], [0.663, 8.887, 20.512], [2.02, 7.433, 20.13], [4.379, 0.802, 22.83], [7.105, 4.304, 23.032], [4.302, 6.004, 17.597], [7.104, 0.803, 23.032], [3.091, 6.084, 21.242], [4.335, 6.062, 24.794], [0.351, 6.314, 20.164], [3.678, 4.446, 19.016], [5.634, 4.303, 24.42], [3.994, 0.548, 20.677], [7.104, 7.804, 23.035], [4.692, 4.644, 20.797], [1.853, 0.802, 23.028], [9.632, 0.803, 22.842], [9.591, 2.553, 24.797], [6.778, 9.554, 24.848], [1.85, 4.306, 23.023], [2.967, 9.551, 23.312], [4.336, 9.554, 24.785], [8.395, 0.863, 20.546], [0.673, 10.186, 18.805], [0.387, 0.801, 24.423], [9.631, 4.306, 22.843], [5.629, 7.803, 24.421], [7.452, 8.637, 16.391], [0.388, 4.302, 24.424], [3.955, 7.411, 19.21], [0.385, 7.8, 24.427], [8.578, 6.06, 21.292], [1.534, 6.048, 24.846], [8.358, 9.45, 21.208], [1.534, 2.555, 24.84], [4.412, 4.73, 16.141], [3.346, 2.6, 21.099], [9.641, 4.41, 20.679], [2.97, 6.053, 23.315], [8.22, 9.554, 23.324], [4.337, 2.554, 24.784], [2.378, 2.83, 19.192], [6.778, 2.553, 24.844], [7.134, 1.287, 19.07], [2.256, 0.743, 19.513], [8.222, 2.553, 23.323], [9.39, 7.798, 20.579], [2.969, 2.555, 23.31], [4.61, 1.55, 18.963], [8.54, 2.716, 21.234], [9.632, 7.8, 22.842], [0.741, 3.572, 19.857], [4.353, 2.832, 16.315], [5.0, 8.001, 20.84], [4.379, 7.802, 22.832], [0.28, 2.108, 14.701], [4.873, 0.45, 14.913], [3.657, 0.606, 15.819], [2.064, 7.912, 15.651], [4.071, 4.335, 12.592], [6.103, 5.487, 18.489], [7.603, 5.644, 18.381], [5.915, 8.854, 16.601], [5.755, 1.641, 15.207], [0.8, 0.327, 16.917], [9.461, 8.854, 18.563], [3.225, 2.77, 14.508], [7.991, 7.058, 19.008], [1.666, 4.083, 13.166], [1.651, 8.345, 18.143], [1.476, 7.368, 16.934], [6.008, 2.961, 17.58], [7.924, 6.441, 13.262], [2.21, 6.117, 17.39], [8.789, 7.751, 17.293], [8.403, 4.535, 19.031], [4.548, 0.448, 13.395], [5.99, 2.275, 18.924], [3.091, 3.376, 13.112], [1.62, 1.231, 15.648], [1.652, 10.423, 14.356], [10.478, 7.126, 16.717]]}, "notes_on_the_results": {"note": "This is one small cell. Its step scatters from cell to cell by 0.6 to 1.2 V, depending on the layer, so only the mean of many is a prediction. A state's shares are as the DFT code divides it among the atoms, and another division would give other shares. In 32 of the 112 cells in the mean, cutting 3 bonds or fewer would part the two films. The other 80 have a mean shift of −0.44 ± 0.11 V."}, "run_times": ["melt and quench of 2 cells with the learned potential PET-MAD, 64 runs (171 atoms): 2,286 to 6,537 s each on 4 vCPUs (AMD EPYC, Intel Xeon).", "r²SCAN relaxation, 127 runs (171 atoms): 95 to 1,172 s each on 16 vCPUs (AMD EPYC, Intel Xeon).", "HSE06 single point, 3 runs (171 atoms): 509 to 821 s each on 16 vCPUs (AMD EPYC, Intel Xeon)."]}